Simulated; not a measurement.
{"material": "amorphous SiO₂/largely crystalline HfO₂ with an oxide layer of 75% W and 25% Lu", "family": "dipole layers between amorphous silica and largely crystalline hafnia", "design": {"dopant": "Lu", "codopant": "W", "share": 75}, "added_cations_1e14_per_cm2": {"Lu": 1.81, "W": 5.44}, "method": "Learned potentials made this structure. NEP89 quenched the two films, and PET-MAD relaxed them, and then, with every mass set to 25 u, melted the middle of the stack at 5000 K, held it at 3200 K for 4.5 ps, cooled it to 1400 K in 9 ps and then to 100 K, and relaxed it. r²SCAN at 500 eV (PAW, Γ point, dipole correction) then relaxed it for up to 12 steps, towards 0.12 eV/Å. Atoms tagged 0 stayed where the potentials put them, and those tagged 2 moved as one body. The undoped stacks' and crystalline oxides' values were calculated beforehand in the DFT code, with the same PAW files. A threshold shift is the vacuum step of a blank, which is the same stack with a layer of HfO₂, less this stack's.", "check_against_measurements": "This method missed its check: for six elements, differences between mean shifts were 0.32 V off, where 0.25 was allowed and predicting no change gives 0.44. That supports a large change's direction, and not its size. The other quantities are unchecked. No measured shift was compared for Lu. No measured shift was compared for W.", "limits": "There is no silicon channel, gate metal or fixed charge, and the layer was put at the interface by hand. The potentials have no explicit long-range electrostatics. PET-MAD's energies favour large dipoles more than r²SCAN's do, so it probably exaggerates differences between layers. The slab's free faces can set its gap. The melt's height is fixed by an assumed volume for each oxide, which the added thickness mostly repeats.", "note": "This is one small glass. Its step scatters from glass to glass by 0.6 to 1.2 V, depending on the layer, so only the mean of many is a prediction. A state's shares are as the DFT code divides it among the atoms, and another division would give other shares.", "zero_of_the_shifts": "The blank only adds HfO₂ to HfO₂, which should shift nothing, yet its vacuum step lies 0.26 ± 0.05 V from that of the stack with no layer, for an unknown cause. So the zero of these shifts is unsure by about that much, and those from the blank were mostly more negative than the measured ones. This layer's mean shift is negative from the blank and positive from the stack with no layer, so the calculation doesn't show which way it moves a threshold.", "threshold_shift_of_all_cells_V": {"mean": -0.038, "standard_error": 0.074, "cells": 126, "mean_from_the_stack_with_no_layer": 0.243}, "r2SCAN": {"vacuum_step_hafnia_less_silica_eV": -2.185, "slab_gap_eV": 2.464, "highest_filled_state_shares": {"O": 0.94, "Si": 0.01, "Hf": 0.0, "Lu": 0.03, "W": 0.01}, "lowest_empty_state_shares": {"O": 0.38, "Si": 0.0, "Hf": 0.07, "Lu": 0.0, "W": 0.55}, "threshold_shift_V": 0.757, "largest_force_left_eV_per_angstrom": 0.093, "dopants": {"Lu": {"effective_coordination_number": 4.85, "oxygen_bond_angstrom": 2.162, "share_of_its_oxygens_on_Si": 0.55, "share_of_its_oxygens_on_Hf": 0.09}, "W": {"effective_coordination_number": 4.45, "oxygen_bond_angstrom": 1.83, "share_of_its_oxygens_on_Si": 0.18, "share_of_its_oxygens_on_Hf": 0.57}}, "Si_O_Si_bridges": 43, "oxygens_on_one_Si": 10, "O_O_bonds": 0}, "structure_from_the_learned_potentials": {"cell_angstrom": [10.5, 10.5, 30.0], "elements": "O Si Si Si O O O Si O O O Si Si O Si O Si Si Si O Si O O Si O O O Si Si O O O O O Si O O Si O O Si O O O O Si O O Si O O O O Si O Si O O O Si Si O O Si O O O O O O O O O O O O O O O Hf O O O Hf O O O Hf O O Hf O Hf O O O O Hf O O O Hf O O Hf O O Hf Hf Hf O O O Hf O Hf O O O O O Hf Hf Hf Hf O O O Hf Hf O O Hf O O O Hf Hf Hf O Hf O O O O O O Lu W O O W O O O O O Lu O O O O O O W O O W O O W W O", "tags": "00111100000110111001000110100110001110100111110011010100111110001101111012212111111212121221211121122221122121122121221212122111122212221121222111111111111111111111111111111", "positions_angstrom": [[3.377, 3.662, 5.745], [4.443, 4.417, 6.728], [7.221, 6.658, 8.859], [6.426, 10.18, 11.852], [4.194, 5.718, 11.283], [2.208, 7.247, 11.626], [4.053, 10.207, 8.193], [3.452, 9.07, 7.19], [10.32, 10.194, 5.558], [0.429, 7.787, 6.841], [9.6, 4.135, 7.056], [1.954, 10.122, 12.868], [5.303, 0.156, 9.124], [0.727, 4.237, 5.101], [8.356, 1.865, 12.872], [3.232, 9.23, 13.231], [0.894, 8.096, 11.182], [1.226, 7.245, 8.19], [0.24, 4.218, 8.175], [3.826, 3.196, 12.956], [5.361, 7.169, 6.673], [0.87, 9.965, 8.013], [9.397, 2.346, 5.067], [5.708, 5.165, 11.149], [0.639, 1.405, 9.847], [4.699, 8.564, 6.286], [9.322, 2.208, 11.599], [9.644, 3.925, 5.469], [10.428, 0.563, 8.688], [1.335, 9.663, 11.456], [9.149, 10.358, 9.291], [4.219, 6.012, 6.606], [7.773, 5.666, 7.7], [6.551, 6.678, 5.681], [2.827, 2.556, 11.908], [5.695, 3.784, 10.334], [10.213, 3.787, 9.636], [0.819, 9.331, 6.513], [6.986, 1.139, 12.31], [2.749, 7.837, 8.028], [1.814, 3.294, 5.947], [8.305, 7.839, 9.077], [2.559, 1.135, 12.737], [0.97, 10.056, 14.135], [3.05, 0.896, 16.466], [3.3, 6.424, 12.463], [6.019, 4.172, 6.336], [0.948, 5.666, 8.286], [7.954, 9.352, 9.492], [6.682, 9.933, 8.676], [9.992, 1.498, 7.435], [10.072, 7.858, 12.026], [1.41, 1.772, 5.537], [4.614, 2.997, 9.448], [2.364, 9.515, 6.062], [7.235, 5.285, 6.191], [6.265, 9.05, 12.993], [5.405, 1.735, 8.829], [0.677, 7.823, 9.599], [0.109, 2.653, 10.741], [7.493, 4.82, 13.633], [4.112, 3.984, 8.253], [5.928, 7.349, 8.201], [10.37, 1.303, 5.853], [6.779, 6.096, 10.313], [1.311, 3.161, 11.699], [1.483, 3.366, 7.545], [7.665, 9.374, 11.093], [5.222, 10.377, 10.752], [8.444, 6.059, 13.499], [3.409, 2.452, 10.385], [8.346, 4.826, 5.074], [9.835, 9.757, 19.95], [3.33, 5.296, 23.115], [10.328, 0.045, 23.112], [8.606, 1.703, 21.164], [6.828, 7.824, 22.925], [4.764, 3.659, 20.588], [1.603, 1.535, 18.957], [3.233, 7.91, 20.732], [5.037, 6.574, 21.286], [1.538, 1.416, 21.369], [3.813, 8.552, 15.901], [10.33, 3.822, 24.501], [2.154, 6.304, 16.12], [8.578, 2.529, 24.872], [7.184, 4.48, 20.187], [1.579, 1.159, 23.395], [3.126, 6.106, 19.371], [5.078, 7.781, 24.88], [3.33, 3.821, 24.498], [7.224, 9.709, 20.064], [5.081, 1.158, 23.395], [8.652, 10.279, 17.137], [1.524, 6.533, 21.268], [6.765, 1.533, 19.108], [3.328, 2.57, 22.911], [8.576, 0.452, 19.043], [5.102, 1.234, 21.254], [1.583, 4.969, 24.932], [3.329, 0.043, 23.109], [8.579, 6.414, 23.412], [1.578, 2.528, 24.866], [10.056, 4.565, 20.251], [10.491, 8.169, 20.834], [8.579, 10.225, 24.929], [10.33, 5.298, 23.119], [6.694, 8.001, 20.878], [10.328, 9.078, 24.507], [10.101, 0.067, 15.429], [0.038, 6.777, 19.236], [5.079, 2.527, 24.867], [10.322, 2.574, 22.914], [8.526, 5.829, 19.233], [5.08, 4.968, 24.93], [9.963, 3.316, 17.026], [10.32, 7.825, 22.926], [8.576, 7.782, 24.887], [9.022, 0.889, 13.949], [6.828, 2.572, 22.912], [6.635, 6.785, 19.284], [8.578, 1.162, 23.397], [6.682, 2.619, 20.786], [5.081, 6.41, 23.408], [6.83, 3.821, 24.5], [4.042, 1.393, 18.935], [4.902, 9.041, 20.731], [6.882, 4.922, 15.2], [5.33, 10.408, 19.246], [3.329, 9.077, 24.504], [6.831, 5.297, 23.117], [1.58, 10.224, 24.926], [10.489, 2.559, 20.67], [5.078, 10.224, 24.927], [1.576, 7.782, 24.879], [8.581, 4.97, 24.933], [5.233, 5.309, 19.631], [3.282, 2.187, 20.6], [6.829, 9.076, 24.506], [1.906, 3.834, 20.488], [1.579, 6.411, 23.409], [6.83, 0.044, 23.112], [3.327, 7.822, 22.924], [8.584, 7.054, 21.12], [6.259, 4.942, 12.627], [8.09, 2.547, 16.503], [8.422, 4.691, 17.639], [8.363, 8.057, 13.117], [1.335, 5.356, 19.577], [1.001, 4.533, 18.035], [6.225, 9.524, 17.613], [6.728, 3.735, 16.542], [4.346, 7.069, 13.509], [8.281, 7.449, 17.564], [8.787, 8.877, 15.112], [0.921, 9.892, 17.2], [2.29, 5.455, 13.375], [3.873, 1.931, 14.685], [2.739, 3.62, 15.583], [5.674, 4.484, 17.839], [0.041, 4.537, 15.439], [4.953, 0.087, 14.569], [6.353, 8.042, 15.403], [5.524, 2.664, 15.866], [4.63, 8.804, 14.425], [3.366, 9.422, 18.759], [1.739, 9.075, 20.953], [2.314, 0.232, 17.906], [8.038, 3.302, 13.556], [9.634, 2.215, 18.844], [1.77, 5.005, 15.088], [7.55, 8.708, 16.589], [0.216, 1.794, 16.137]]}, "structure_after_r2SCAN": {"cell_angstrom": [10.5, 10.5, 30.0], "elements": "O Si Si Si O O O Si O O O Si Si O Si O Si Si Si O Si O O Si O O O Si Si O O O O O Si O O Si O O Si O O O O Si O O Si O O O O Si O Si O O O Si Si O O Si O O O O O O O O O O O O O O O Hf O O O Hf O O O Hf O O Hf O Hf O O O O Hf O O O Hf O O Hf O O Hf Hf Hf O O O Hf O Hf O O O O O Hf Hf Hf Hf O O O Hf Hf O O Hf O O O Hf Hf Hf O Hf O O O O O O Lu W O O W O O O O O Lu O O O O O O W O O W O O W W O", "tags": "00111100000110111001000110100110001110100111110011010100111110001101111012212111111212121221211121122221122121122121221212122111122212221121222111111111111111111111111111111", "positions_angstrom": [[3.377, 3.662, 5.745], [4.443, 4.417, 6.728], [7.226, 6.665, 8.846], [6.399, 10.21, 11.809], [4.192, 5.802, 11.241], [2.225, 7.346, 11.59], [4.053, 10.207, 8.193], [3.452, 9.07, 7.19], [10.32, 10.194, 5.558], [0.429, 7.787, 6.841], [9.6, 4.135, 7.056], [1.94, 10.202, 12.795], [5.306, 0.169, 9.098], [0.727, 4.237, 5.101], [8.314, 1.9, 12.795], [3.256, 9.357, 13.134], [0.909, 8.171, 11.136], [1.226, 7.245, 8.19], [0.24, 4.218, 8.175], [3.783, 3.3, 12.86], [5.361, 7.169, 6.673], [0.87, 9.965, 8.013], [9.397, 2.346, 5.067], [5.686, 5.198, 11.118], [0.638, 1.442, 9.823], [4.699, 8.564, 6.286], [9.301, 2.214, 11.546], [9.644, 3.925, 5.469], [10.428, 0.563, 8.688], [1.346, 9.742, 11.373], [9.163, 10.362, 9.323], [4.219, 6.012, 6.606], [7.773, 5.666, 7.7], [6.551, 6.678, 5.681], [2.78, 2.63, 11.837], [5.67, 3.796, 10.346], [10.158, 3.814, 9.616], [0.819, 9.331, 6.513], [6.95, 1.182, 12.224], [2.749, 7.837, 8.028], [1.814, 3.294, 5.947], [8.308, 7.849, 9.062], [2.494, 1.233, 12.698], [0.943, 10.088, 14.048], [2.932, 0.983, 16.285], [3.303, 6.507, 12.419], [6.019, 4.172, 6.336], [0.948, 5.666, 8.286], [7.956, 9.363, 9.467], [6.692, 9.956, 8.654], [9.992, 1.498, 7.435], [10.1, 7.958, 12.002], [1.41, 1.772, 5.537], [4.613, 3.001, 9.437], [2.364, 9.515, 6.062], [7.235, 5.285, 6.191], [6.246, 9.114, 12.978], [5.419, 1.749, 8.824], [0.656, 7.841, 9.58], [0.08, 2.684, 10.7], [7.501, 4.872, 13.533], [4.112, 3.984, 8.253], [5.928, 7.349, 8.201], [10.37, 1.303, 5.853], [6.784, 6.106, 10.301], [1.274, 3.238, 11.639], [1.483, 3.366, 7.545], [7.633, 9.379, 11.066], [5.196, 10.378, 10.718], [8.493, 6.069, 13.338], [3.384, 2.458, 10.339], [8.346, 4.826, 5.074], [9.65, 9.866, 19.816], [3.156, 5.437, 22.933], [10.155, 0.186, 22.93], [8.434, 1.841, 20.998], [6.654, 7.965, 22.743], [4.591, 3.777, 20.354], [1.54, 1.671, 18.78], [3.092, 8.062, 20.529], [4.869, 6.698, 21.102], [1.368, 1.554, 21.192], [3.735, 8.685, 15.831], [10.156, 3.963, 24.319], [2.128, 6.402, 16.078], [8.404, 2.67, 24.69], [7.014, 4.613, 20.043], [1.405, 1.3, 23.213], [2.973, 6.236, 19.181], [4.904, 7.922, 24.698], [3.156, 3.962, 24.316], [7.076, 9.864, 19.976], [4.907, 1.299, 23.213], [8.589, 10.381, 17.0], [1.383, 6.657, 21.1], [6.633, 1.678, 18.936], [3.154, 2.711, 22.729], [8.426, 0.583, 18.888], [4.933, 1.367, 21.071], [1.409, 5.11, 24.75], [3.155, 0.184, 22.927], [8.405, 6.555, 23.23], [1.404, 2.669, 24.683], [9.912, 4.703, 20.108], [10.336, 8.281, 20.651], [8.406, 10.366, 24.747], [10.156, 5.439, 22.937], [6.539, 8.12, 20.698], [10.154, 9.219, 24.325], [10.06, 0.107, 15.325], [-0.088, 6.884, 19.055], [4.905, 2.668, 24.685], [10.148, 2.715, 22.732], [8.372, 5.934, 19.081], [4.906, 5.109, 24.748], [9.902, 3.381, 16.868], [10.146, 7.966, 22.744], [8.402, 7.923, 24.705], [8.96, 0.914, 13.872], [6.654, 2.713, 22.73], [6.475, 6.902, 19.108], [8.405, 1.302, 23.215], [6.505, 2.758, 20.607], [4.907, 6.551, 23.226], [6.657, 3.962, 24.318], [3.938, 1.504, 18.728], [4.762, 9.172, 20.608], [6.919, 5.041, 15.104], [5.211, 10.534, 19.108], [3.155, 9.218, 24.322], [6.657, 5.438, 22.935], [1.406, 10.365, 24.744], [10.322, 2.712, 20.529], [4.904, 10.364, 24.744], [1.402, 7.923, 24.697], [8.407, 5.111, 24.751], [5.066, 5.442, 19.418], [3.11, 2.308, 20.371], [6.655, 9.217, 24.324], [1.752, 3.966, 20.342], [1.405, 6.552, 23.227], [6.656, 0.184, 22.93], [3.153, 7.962, 22.741], [8.428, 7.165, 20.955], [6.212, 5.01, 12.61], [8.039, 2.621, 16.371], [8.347, 4.76, 17.521], [8.346, 8.086, 13.009], [1.201, 5.482, 19.412], [0.908, 4.602, 17.898], [6.203, 9.659, 17.526], [6.697, 3.838, 16.418], [4.32, 7.167, 13.484], [8.225, 7.547, 17.5], [8.754, 8.896, 15.034], [0.831, 9.963, 17.104], [2.282, 5.543, 13.322], [3.84, 2.038, 14.585], [2.768, 3.738, 15.552], [5.593, 4.592, 17.679], [0.04, 4.604, 15.318], [4.953, 0.191, 14.532], [6.272, 8.107, 15.376], [5.512, 2.782, 15.693], [4.596, 8.914, 14.376], [3.265, 9.527, 18.637], [1.577, 9.192, 20.769], [2.228, 0.339, 17.75], [8.003, 3.342, 13.471], [9.546, 2.298, 18.703], [1.776, 5.102, 15.036], [7.504, 8.795, 16.493], [0.155, 1.856, 16.005]]}, "run_times": ["melt and quench of 2 cells with the learned potential PET-MAD, 64 runs (173 atoms): 2,756 to 6,761 s each on 4 vCPUs (AMD EPYC, Intel Xeon).", "r²SCAN relaxation, 127 runs (173 atoms): 136 to 1,190 s each on 16 vCPUs (AMD EPYC, Intel Xeon).", "HSE06 single point, 4 runs (173 atoms): 491 to 932 s each on 16 vCPUs (AMD EPYC, Intel Xeon)."]}